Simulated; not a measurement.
{"formula": "CeTcPH", "space_group": "P4/nmm", "property": "Bader charges", "method": {"name": "r²SCAN, with Bader's analysis of the density", "program": "our DFT code", "known_error": "In our tests on over 100 crystals, our DFT code's and VASP's mean charges of an element differed by 0.01 e in the median, and by about 0.3 e at most, in perchlorates, where our DFT code's match a calculation with all the electrons."}, "notes": ["A Bader charge is not an oxidation state: in a salt it's usually smaller, and in an alloy it also counts how the atoms share the space.", "Our own script averages the atoms' charges, and gives any maximum of the density on a bond between two like atoms of a non-metal or metalloid to those atoms.", "Electrons between the atoms, as in an electride, count as an atom's unless the density has a maximum there.", "The remaining notes are on the crystal's structure and ground state.", "r²SCAN leaves the 4f electron of trivalent Ce at the Fermi level, which can make an insulator a metal. A partly filled 4f shell has several states in r²SCAN, and a calculation can end in one that is up to 0.1 eV per atom above the lowest.", "r²SCAN can give a metal moments that are too large, or that the real one lacks, and can choose the wrong order."], "caution": "The crystal's structure or ground state is in some doubt; see the notes after the results.", "values": {"mean_charges_e": {"Ce": 1.61, "Tc": 0.02, "P": -0.95, "H": -0.68}, "mean_basin_volumes_Å3": {"Ce": 19.9, "Tc": 15.6, "P": 19.0, "H": 8.5}}, "structure": {"origin_choice": 2, "cell": {"a": 4.105, "c": 7.483}, "sites": [["Ce", "2c", 0.25, 0.25, 0.327], ["Tc", "2a", 0.75, 0.25, 0], ["P", "2c", 0.25, 0.25, 0.8432], ["H", "2b", 0.75, 0.25, 0.5]], "relaxed_in": "r²SCAN", "starting_structure": "a calculated one from the Alexandria database"}, "ground_state": {"method": "r²SCAN", "program": "our DFT code", "energy_above_hull_meV_per_atom": 19, "magnetic_order": "ferromagnetic", "kind_of_order_is_decided_in_this_method": false}, "notes_on_the_results": {"notes": ["The remaining notes are on the crystal's structure and ground state.", "The magnetic order is undecided, since the lowest states are too close to rank with confidence."]}, "run_times": {"this_property": ["Our DFT code, r²SCAN single point with Bader charges (8 atoms, 784 k-points, spin-polarised): 2.1 min on 4 vCPUs (Intel Xeon)."]}}